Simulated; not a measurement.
{"formula": "GaCmO3", "space_group": "Pnma", "property": "electric field gradients and quadrupole couplings", "method": {"name": "r²SCAN", "program": "dft", "known_error": "In our tests on 74 crystals, none a known magnet or with a U, 83 quadrupole couplings lay typically 10% from the measured ones, but small ones can be far off, and in four salts with nearly degenerate d orbitals Fe's Mössbauer splittings were mostly 1.6 to 3 times too large."}, "notes": ["The gradients are for atoms at rest. Vzz is the tensor's principal value of largest size. A coupling is the size of eQVzz/h, for the isotope's tabulated quadrupole moment Q (Stone, IAEA, INDC(NDS)-0833, 2021). A site's number counts its element's sites in the structure's order.", "Spin–orbit coupling is left out, which can move the gradients at and beside Cm. In our tests it moved some heavy elements' by next to nothing, and Bi's in Bi₂Se₃ by over half.", "The gradients are those of the magnetic state, whose order, uneven filling of the orbitals or slight distortion can give a site a gradient or an asymmetry that the structure's symmetry forbids. Where it makes a site's atoms differ, the largest is given. An NQR line leaves out the hyperfine field of that order, which would split it.", "The remaining notes are on the crystal's structure and ground state.", "Nearly all the compounds of Cm from which the hull is built are copies of like elements' compounds, so a missing competing phase is likelier than usual.", "The gap in r²SCAN is typically 20 to 30% too narrow, by our tests.", "With spin–orbit coupling a gap in r²SCAN is usually too narrow, so it needn't be nearer the real one than the gap without.", "r²SCAN can choose the wrong magnetic order, or give one to a crystal that really has none."], "caution": "Some of these results are doubtful; see the notes after them.", "structure": {"cell": {"a": 5.534, "b": 7.706, "c": 5.403}, "sites": [["Ga", "4a", 0, 0, 0], ["Cm", "4c", 0.0501, 0.25, 0.4876], ["O", "4c", 0.4782, 0.25, 0.5864], ["O", "8d", 0.2079, 0.546, 0.7082]], "relaxed_in": "r²SCAN", "starting_structure": "a guess, made by putting other elements into another crystal's structure, with its cell estimated from like compounds, by learned potentials and a fit to DFT's volumes"}, "values": {"sites": {"Ga": {"Vzz_1e21_V_per_m2": 0.85, "asymmetry": 0.89, "Vzz_axis": "towards a neighbouring O", "isotope": "69Ga", "quadrupole_coupling_size_MHz": 3.52, "highest_NQR_line_MHz": 1.98}, "Cm": {"Vzz_1e21_V_per_m2": null}, "O1": {"Vzz_1e21_V_per_m2": 5.73, "asymmetry": 0.16, "isotope": "17O", "quadrupole_coupling_size_MHz": 3.55, "highest_NQR_line_MHz": 1.06}, "O2": {"Vzz_1e21_V_per_m2": 5.46, "asymmetry": 0.33, "isotope": "17O", "quadrupole_coupling_size_MHz": 3.38, "highest_NQR_line_MHz": 0.994}}}, "ground_state": {"method": "r²SCAN", "program": "dft", "energy_above_hull_meV_per_atom": 15, "magnetic_order": "antiferromagnetic"}, "notes_on_the_results": {"notes": ["In 10²¹ V/m², Vzz comes out as −30.6 (asymmetry 0.20) at Cm. That isn't given as a value, since the f shell may be partly filled, and this calculation can't be relied on for which of its orbitals are filled.", "By Löwdin's projections, Ga's p orbital along the axis of Vzz holds 0.45 electrons, and the two across it 0.46 each on average. These counts move charge from anions to cations, so they compare only between sites with like neighbours, and to about 0.03 electron. In our tests an imbalance of under 0.2 electron followed the gradient poorly.", "Where the asymmetry is near 1, Vzz's sign and axis say little."]}, "run_times": {"this_property": ["r²SCAN single point with electric field gradients (20 atoms, 180 k-points, spin-polarised): 64 s on 16 vCPUs (Intel Xeon).", "r²SCAN single point (20 atoms, 180 k-points, spin-polarised): 1.8 min on 16 vCPUs (Intel Xeon).", "Together these used 46 vCPU-minutes."]}}